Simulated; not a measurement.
{"material": "amorphous Si₅₁H₂₉B₁₃O₇ at 1.870 g/cm³", "family": "covalent amorphous films", "design": {"base": "Si", "second": "O", "second_percent": 7, "third": "H", "third_percent": 29, "fourth": "B", "fourth_percent": 13, "packing": 85}, "nominal_atomic_percent": {"B": 13.0, "H": 29.0, "O": 7.0, "Si": 51.0}, "method": "One cell of this glass, which learned potentials quenched from the melt and DFT then relaxed. One cell's values scatter about the glass's. Springs hindered gas molecules from forming while it was hot, and O from bonding to C or H. The density is an input. So fast a quench leaves far more dangling bonds than a real film has, and the composition may really crystallise or unmix. VASP then calculated the cells in r²SCAN+rVV10 at one k-point, without spin. A cell counts as relaxed if no force is over 0.15 eV/Å. A learned potential proposes how the ions follow a strain or a field, and directions in which it slides are pinned. That can leave one cell's modulus a fifth too high. The moduli are Voigt's averages, an upper bound. Neighbours are counted within 0.4 Å of the sum of their covalent radii but not across four-membered rings, and their means are over the atoms other than hydrogen. The mean bond length averages each kind of bond's median, and leaves out bonds to hydrogen. The formation energy is from the elements' crystals and molecules, whose runs had their own cutoff and k-meshes, with no correction. The electrons' responses are plain r²SCAN's. The spectrum is of independent electrons on a finer mesh, with the empty bands raised by HSE06's shift. The index is at 633 nm, from ε∞ in a finite field, with that spectrum's dispersion. A defect's absorption can pull a cell's index below √ε∞.", "check_against_measurements": {"summary": "Against measurements on deposited films, at their measured densities, this method's mean error, and its root-mean-square error in a change, were: Young's modulus 15% high and 31% (9 cases, and 4 with no value); index 31% high and 76% (10 cases, and 7 with no value); dielectric constant κ 4% low and 23% (13 cases, and 1 with no value). Over amorphous materials of all sorts, they were 1% high and 2% for 50 bond lengths, and 1% high and 13% for 53 coordination numbers. The index did no better than predicting no change. No formation energy or thermal conductivity was compared.", "properties": {"Young's modulus": {"bar": "missed, with an error in a change of 31%, against a bar of 22% and 143% for predicting no change", "least_change_taken_as_resolved": "37%"}, "dielectric constant κ": {"bar": "missed, with an error in a change of 23%, against a bar of 15% and 40% for predicting no change", "least_change_taken_as_resolved": "27%"}, "mean bond length": {"bar": "missed, with an error in a change of 2.7% among films, against a bar of 2% and 22% for predicting no change", "least_change_taken_as_resolved": "4%"}, "mean coordination number": {"bar": "missed, with an error in a change of 13% (15% among films), against a bar of 10% and 69% for predicting no change", "least_change_taken_as_resolved": "17%"}}, "failed": {"refractive index": "an error in a change of 76%, against a bar of 3.5% and 18% for predicting no change"}}, "caution": "Some of these results are doubtful; see the notes after them.", "atoms_in_the_cell": {"B": 17, "H": 37, "O": 9, "Si": 65}, "density_g_per_cm3": 1.87, "youngs_modulus_gpa": 59.901, "mean_coordination": 3.824, "mean_bond_length_angstrom": 2.181, "formation_energy_ev_per_atom": -0.106, "pressure_gpa": 0.476, "bulk_modulus_gpa": 36.481, "shear_modulus_gpa": 24.423, "failures": [], "structure_from_the_learned_potential": {"cubic_cell_side_angstrom": 12.483, "positions_angstrom": {"B": [[3.254, 6.232, 4.651], [7.512, 10.42, 10.166], [10.022, 10.979, 10.931], [10.384, 9.285, 8.053], [6.033, 0.935, 6.004], [5.486, 4.609, 2.431], [0.953, 11.388, 1.422], [10.725, 11.642, 8.666], [7.117, 0.299, 9.846], [1.242, 0.389, 0.563], [4.979, 1.372, 10.456], [9.666, 0.667, 5.023], [1.847, 1.596, 1.648], [2.253, 12.428, 1.804], [11.269, 0.851, 4.511], [7.775, 3.209, 12.016], [9.237, 1.037, 8.535]], "H": [[0.079, 12.275, 0.892], [3.398, 12.112, 1.82], [5.223, 0.654, 6.849], [10.037, 9.078, 9.177], [1.05, 10.057, 5.856], [11.028, 9.15, 0.366], [7.149, 0.559, 6.156], [10.971, 1.4, 12.049], [1.259, 0.478, 11.864], [1.033, 10.502, 0.63], [11.884, 2.738, 8.89], [3.929, 10.976, 7.86], [2.716, 11.138, 4.667], [8.619, 0.772, 4.449], [6.953, 2.449, 12.415], [5.361, 4.595, 11.572], [2.964, 10.222, 11.934], [12.087, 0.681, 5.367], [4.537, 2.422, 8.979], [5.639, 10.821, 0.044], [8.796, 11.89, 0.683], [8.414, 2.825, 11.07], [10.384, 10.937, 12.061], [4.626, 2.258, 11.183], [5.431, 4.249, 1.29], [9.93, 7.907, 10.712], [9.586, 0.312, 6.148], [2.254, 0.991, 6.921], [2.787, 2.314, 1.502], [2.015, 0.844, 2.76], [8.921, 9.568, 0.128], [12.129, 8.431, 11.465], [7.547, 11.455, 7.275], [4.242, 0.462, 10.202], [11.688, 1.06, 3.406], [1.653, 9.865, 8.42], [6.106, 0.992, 1.168]], "O": [[6.294, 1.343, 10.095], [7.021, 9.218, 9.802], [10.896, 11.444, 10.024], [10.441, 0.448, 8.255], [10.845, 10.643, 7.785], [6.678, 11.506, 10.091], [8.845, 2.173, 7.925], [8.782, 10.525, 10.615], [8.404, 0.436, 9.432]], "Si": [[5.397, 10.999, 3.313], [9.36, 6.157, 3.916], [2.667, 6.819, 8.132], [11.688, 7.738, 7.702], [9.11, 0.256, 1.86], [7.858, 5.069, 7.459], [3.875, 3.483, 8.167], [9.213, 3.676, 0.836], [0.832, 3.82, 6.217], [0.752, 9.226, 4.656], [1.161, 8.48, 8.685], [11.539, 5.811, 9.115], [6.177, 7.836, 9.593], [7.747, 6.63, 0.638], [5.365, 0.722, 4.127], [6.616, 7.454, 4.549], [4.6, 10.012, 6.944], [3.694, 4.722, 3.324], [12.21, 3.624, 4.14], [12.445, 7.231, 5.546], [8.913, 8.874, 6.732], [6.925, 10.196, 6.803], [5.949, 10.054, 1.284], [6.692, 3.345, 3.357], [0.913, 7.918, 10.892], [11.393, 8.693, 1.722], [2.79, 7.734, 1.617], [5.619, 4.577, 6.93], [2.745, 8.754, 11.997], [0.779, 5.542, 10.73], [0.174, 2.753, 1.856], [8.87, 3.984, 3.149], [2.615, 2.373, 6.477], [7.999, 8.917, 1.062], [6.933, 1.211, 2.387], [11.646, 5.851, 3.844], [7.032, 4.963, 11.554], [4.015, 5.441, 11.608], [10.095, 2.747, 4.75], [9.265, 9.788, 4.565], [10.644, 1.886, 0.944], [4.899, 6.494, 5.78], [2.727, 8.083, 3.927], [1.865, 5.943, 6.061], [11.86, 6.416, 1.584], [3.762, 2.555, 4.412], [6.962, 9.833, 4.532], [10.288, 11.639, 3.606], [2.781, 5.398, 1.201], [5.071, 7.927, 1.272], [9.815, 6.435, 10.573], [11.612, 3.826, 7.904], [2.816, 5.023, 9.645], [8.388, 6.761, 5.936], [0.648, 4.761, 0.532], [6.365, 6.373, 2.48], [4.7, 7.837, 7.709], [9.937, 5.796, 0.365], [4.739, 7.62, 11.466], [7.699, 6.021, 9.605], [12.304, 10.503, 2.892], [9.481, 3.38, 7.002], [5.884, 2.847, 5.467], [9.384, 8.263, 2.837], [3.764, 10.075, 4.685]]}}, "structure_relaxed_by_dft": {"cubic_cell_side_angstrom": 12.483, "positions_angstrom": {"B": [[3.297, 6.396, 4.615], [7.575, 10.361, 10.13], [10.05, 10.992, 10.924], [10.699, 9.413, 8.122], [5.955, 0.924, 6.21], [5.482, 4.487, 2.493], [0.865, 11.48, 1.349], [10.789, 11.735, 8.718], [7.078, 0.242, 9.878], [1.132, 0.567, 0.679], [4.853, 1.298, 10.316], [9.738, 0.566, 5.04], [1.86, 1.605, 1.833], [2.196, 12.443, 1.864], [11.338, 0.822, 4.488], [7.629, 3.103, 12.032], [9.171, 1.04, 8.555]], "H": [[12.454, 12.386, 1.006], [3.321, 12.059, 1.948], [5.2, 0.741, 7.131], [10.421, 9.1, 9.235], [1.103, 10.128, 5.869], [11.093, 9.21, 0.358], [7.04, 0.422, 6.217], [10.955, 1.247, 12.052], [1.138, 0.769, 11.991], [0.874, 10.732, 0.414], [11.926, 2.747, 8.796], [4.126, 11.085, 7.885], [2.986, 11.33, 4.685], [8.675, 0.644, 4.484], [6.817, 2.366, 0.035], [5.235, 4.589, 11.552], [2.885, 10.289, 11.835], [12.194, 0.659, 5.31], [4.539, 2.668, 9.178], [5.639, 10.735, 0.12], [8.732, 11.754, 0.742], [8.185, 2.693, 11.035], [10.348, 10.965, 12.072], [4.489, 2.006, 11.218], [5.393, 4.202, 1.324], [9.861, 7.887, 10.646], [9.685, 0.223, 6.171], [2.224, 1.075, 7.044], [2.783, 2.36, 1.829], [1.903, 0.805, 2.903], [8.958, 9.461, 0.031], [12.08, 8.45, 11.489], [7.872, 11.379, 7.413], [4.098, 0.541, 9.769], [11.71, 1.0, 3.358], [1.258, 9.973, 8.325], [6.003, 0.794, 1.263]], "O": [[6.196, 1.238, 10.058], [7.11, 9.17, 9.664], [10.961, 11.499, 10.056], [10.409, 0.494, 8.295], [10.988, 10.731, 7.794], [6.713, 11.429, 10.174], [8.748, 2.13, 7.886], [8.876, 10.471, 10.488], [8.37, 0.425, 9.463]], "Si": [[5.895, 11.131, 3.311], [9.37, 6.018, 3.828], [2.522, 6.984, 8.043], [11.535, 7.566, 7.427], [9.109, 0.158, 1.875], [7.84, 5.044, 7.44], [3.871, 3.627, 8.239], [9.152, 3.589, 0.762], [0.834, 3.904, 6.179], [0.907, 9.315, 4.632], [0.888, 8.567, 8.639], [11.432, 5.782, 9.039], [6.154, 7.828, 9.601], [7.693, 6.554, 0.618], [5.015, 0.849, 4.438], [6.677, 7.455, 4.562], [4.808, 10.115, 6.983], [3.677, 4.848, 3.304], [12.216, 3.565, 4.106], [12.46, 7.286, 5.309], [9.224, 8.725, 6.654], [7.165, 10.196, 6.868], [6.031, 9.939, 1.319], [6.659, 3.177, 3.403], [0.84, 7.959, 10.857], [11.482, 8.651, 1.668], [2.704, 7.842, 1.585], [5.582, 4.647, 6.899], [2.727, 8.812, 11.917], [0.705, 5.582, 10.648], [0.129, 2.749, 1.782], [8.844, 3.804, 3.089], [2.582, 2.462, 6.629], [8.06, 8.823, 0.998], [6.829, 0.866, 2.5], [11.656, 5.788, 3.717], [6.926, 4.886, 11.548], [3.97, 5.566, 11.606], [10.101, 2.668, 4.722], [9.533, 9.638, 4.51], [10.582, 1.826, 0.899], [4.904, 6.597, 5.788], [2.902, 8.291, 3.89], [1.85, 6.041, 5.973], [11.819, 6.365, 1.469], [3.69, 2.788, 4.568], [7.257, 9.781, 4.61], [10.379, 11.586, 3.585], [2.707, 5.493, 1.194], [5.019, 7.873, 1.376], [9.734, 6.409, 10.531], [11.57, 3.815, 7.812], [2.773, 5.222, 9.598], [8.472, 6.662, 5.884], [0.641, 4.746, 0.445], [6.358, 6.293, 2.496], [4.635, 7.924, 7.728], [9.872, 5.731, 0.304], [4.777, 7.715, 11.519], [7.614, 5.959, 9.599], [12.39, 10.478, 2.846], [9.426, 3.319, 6.961], [5.912, 2.834, 5.545], [9.482, 8.149, 2.753], [4.07, 10.292, 4.67]]}}, "notes_on_the_results": {"known_limit": "A later test found that the cells of amorphous Si₅₁H₂₉B₁₃O₇ at 1.870 g/cm³ (a packing of 85) have partly unmixed. On average, Si is 80% of the atoms in a cell's richer half and 28% in the other, where a random mix would give about 58% and 44%. The means over the cells may therefore depend on their size, and needn't be a uniform film's. "}, "run_times": ["melt and quenches on learned NEPs in LAMMPS, and an anneal on PET-MAD-S 1.6, 6 runs (123 to 128 atoms): 5,357 to 6,788 s each on 4 vCPUs (AMD EPYC).", "r²SCAN+rVV10 relaxation in VASP, 6 runs (123 to 128 atoms): 951 to 1,667 s each on 16 vCPUs (AMD EPYC, Intel Xeon).", "r²SCAN response to a field in VASP, 4 runs (123 to 125 atoms): 1,006 to 3,491 s each on 16 vCPUs (AMD EPYC, Intel Xeon).", "r²SCAN+rVV10 force constants in VASP, 4 runs (123 to 125 atoms): 722 to 1,091 s each on 16 vCPUs (AMD EPYC, Intel Xeon).", "r²SCAN+rVV10 elastic constants in VASP, 6 runs (123 to 128 atoms): 1,241 to 2,057 s each on 16 vCPUs (AMD EPYC, Intel Xeon).", "HSE06 levels in VASP, 4 runs (123 to 125 atoms): 127 to 192 s each on 16 vCPUs (AMD EPYC).", "r²SCAN optical spectrum in VASP, 4 runs (123 to 125 atoms): 484 to 984 s each on 16 vCPUs (AMD EPYC, Intel Xeon)."]}